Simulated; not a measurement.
{"formula": "AgMnInTe3", "space_group": "Cm", "property": "electronic permittivity and Born charges", "method": {"name": "HSE06 perturbation theory, with the ions held, on the structure from r²SCAN+rVV10, in its magnetic order and averaged over that order's domains", "program": "dft", "known_error": "In our tests of HSE06 on 15 magnetic insulators, beside four in which it gave no value or didn't finish, the electronic permittivity was typically 6% from the measured one, and no crystal's mean error was much over 10%, except in two compounds of Eu, whose values were 20 and 51% too high."}, "notes": ["The indices and the reflectance, at normal incidence, hold well below the gap and above the vibrations, and the polarisability is by Clausius and Mossotti's relation. A single permittivity is a mean over directions, and the single index and the reflectance follow from the mean electronic permittivity. The principal indices are listed lowest first, and the birefringence is their spread.", "Tensors have x along a and y in the plane of a and b, and a Born tensor is that of the atom at its site's listed position, with a row for each direction of the field. An element's sites are numbered in the structure's order.", "The structure's stability wasn't tested in HSE06.", "The values leave out spin–orbit coupling.", "The remaining notes are on the crystal's structure and ground state.", "Without a U, the gap in r²SCAN+rVV10 of a compound with moments on an open d shell can be several times too narrow.", "r²SCAN+rVV10 can choose the wrong magnetic order, or give one to a crystal that really has none."], "caution": "Some of these results are doubtful; see the notes after them.", "values": {"electronic_permittivity": 7.56, "refractive_index": 2.75, "principal_refractive_indices": [2.734, 2.755, 2.761], "birefringence": 0.027, "reflectance_below_the_gap": 0.218, "electronic_polarisability_Å3_per_formula_unit": 32.0, "electronic_permittivity_tensor": [[7.62, 0, 0], [0, 7.47, 0], [0, 0, 7.59]], "born_charges_e": [{"site": "Ag", "mean": 1.07, "tensor": [[1.05, 0, -0.06], [0, 1.06, 0], [-0.07, 0, 1.1]]}, {"site": "Mn", "mean": 1.84, "tensor": [[1.85, 0, 0.34], [0, 1.79, 0], [-0.26, 0, 1.89]]}, {"site": "In", "mean": 2.74, "tensor": [[2.7, 0, 0.09], [0, 2.96, 0], [0.06, 0, 2.57]]}, {"site": "Te1", "mean": -1.96, "tensor": [[-2.0, 0, 0.23], [0, -2.39, 0], [0.45, 0, -1.48]]}, {"site": "Te2", "mean": -1.81, "tensor": [[-2.02, 0, -0.46], [0, -1.38, 0], [-0.26, 0, -2.01]]}, {"site": "Te3", "mean": -1.89, "tensor": [[-1.56, 0, -0.14], [0, -2.04, 0], [0.09, 0, -2.07]]}]}, "structure": {"cell": {"a": 14.939, "b": 4.511, "c": 6.404, "beta": 115.21}, "sites": [["Ag", "2a", 0, 0, 0], ["Mn", "2a", 0.3362, 0, 0.3369], ["In", "2a", 0.6657, 0, 0.6827], ["Te", "2a", 0.17, 0, 0.4168], ["Te", "2a", 0.4946, 0, 0.7472], ["Te", "2a", 0.8357, 0, 0.1008]], "relaxed_in": "r²SCAN+rVV10", "starting_structure": "a calculated one, made by putting other elements into a structure from the Materials Project or the Crystallography Open Database and relaxing it with the learned potential PET-OMat"}, "ground_state": {"method": "r²SCAN+rVV10", "program": "dft", "energy_above_hull_meV_per_atom": 21, "magnetic_order": "antiferromagnetic"}, "notes_on_the_results": {"notes": ["Those differ slightly, which adds to the error of any difference between the runs, and can by itself fail a check.", "The field's first k-mesh was too coarse, so HSE06's response is from a finer one.", "Where the gap without exact exchange is narrow or closed, as it is here, HSE06's electronic permittivity can be far off."]}, "run_times": {"this_property": ["HSE06 single point (12 atoms, 24 k-points, spin-polarised): 56 s on 16 vCPUs (AMD EPYC).", "HSE06 DFPT permittivity and Born charges with their ground state (12 atoms, 24 k-points, spin-polarised): 49 min on 32 vCPUs (AMD EPYC).", "PBEsol+U single point, 4 runs (12 atoms, spin-polarised): from 13 s (18 k-points, light settings) to 22 s (24 k-points) on 4 vCPUs (AMD EPYC), summing to 66 s.", "PBEsol+U single point (12 atoms, 100 k-points, spin-polarised): 23 s on 16 vCPUs (AMD EPYC).", "PBEsol+U search for the lowest filling of the orbitals, 2 runs (12 atoms, 8 k-points, spin-polarised, light settings): 10 to 14 s each on 4 vCPUs (AMD EPYC).", "PBEsol+U single point with band energies, 2 runs (12 atoms, 100 k-points, spin-polarised): 28 s (bands at 29 k-points) and 51 s (bands at 197 k-points) on 16 vCPUs.", "HSE06 DFPT permittivity and Born charges with their ground state (12 atoms, 112 k-points, further k-points of its own for the field's response, spin-polarised): 3.8 h on 32 vCPUs (AMD EPYC).", "Together these used 150 vCPU-hours."]}}